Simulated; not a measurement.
{"formula": "LiNO3", "space_group": "R-3c", "property": "relaxed structure and ground state", "method": {"name": "r²SCAN", "program": "dft", "in_general": "The crystal is relaxed with density functional theory in a plane-wave PAW code, using r²SCAN, a meta-GGA functional, with spin. DFT starts from a learned potential's guess (PET-MAD or PET-OMat) where that lies near the starting structure, and from the starting structure too where the guess goes far. A few collinear magnetic orders are tried wherever a moment survives, and the relaxation keeps the starting symmetry unless such an order lowers it. All this is at 0 K, for perfectly ordered crystals, without zero-point energy, spin–orbit coupling, a Hubbard U or long-range dispersion forces."}, "structure": {"cell": {"a": 4.676, "c": 14.959}, "sites": [["Li", "6b", 0, 0, 0], ["N", "6a", 0, 0, 0.25], ["O", "18e", 0.2675, 0, 0.25]], "relaxed_in": "r²SCAN", "starting_structure": "a calculated one from the Materials Project", "before_relaxation": {"space_group": "R-3c", "cell": {"a": 4.655, "c": 14.836}, "sites": [["Li", "6b", 0, 0, 0], ["N", "6a", 0, 0, 0.25], ["O", "18e", 0.2702, 0, 0.25]]}}, "values": {"volume_Å3_per_atom": 9.44, "density_g_per_cm3": 2.42, "formation_energy_eV_per_atom": -1.028, "cohesive_energy_eV_per_atom": 4.01, "band_gap_eV": 3.67, "least_direct_gap_eV": 4.03, "magnetic_order": "none"}, "notes_on_the_results": {"notes": ["Relaxed LiNO₃: space group R-3c, 10 atoms in the primitive cell, 9.44 Å³ per atom, 2.42 g/cm³", "Neighbours: Li has 6 O at 2.14 Å [LiO₆ octahedron]. N has 3 O at 1.25 Å. O has 1 N at 1.25 Å and 2 Li at 2.14 Å. The shortest Li–Li distance is 3.67 Å.", "Formation energy: −1.028 eV per atom, from bcc Li (space group Im-3m), N₂ molecules and O₂ molecules.", "Cohesive energy: 4.01 eV per atom, from free atoms. The elements' own are Li 1.58, N 4.79, O 2.84.", "Magnetism: no moments survive from a start with parallel spins.", "Band gap (r²SCAN): 3.67 eV, indirect, from a point near k = (0.24, 0.38, 1) to a point near k = (0, 0, 0.69). The least direct gap is 4.03 eV, at the zone-boundary point k = (0, 0.5, 1). Here k is in the reciprocal axes of the conventional cell."]}, "run_times": {"this_calculation": ["r²SCAN single point, 2 runs (10 atoms): 4 s (108 k-points, spin-polarised) and 4 s (448 k-points) on 4 vCPUs (AMD EPYC).", "r²SCAN relaxation (10 atoms, 108 k-points, 5 steps): 4 s on 4 vCPUs (AMD EPYC).", "r²SCAN single point with band energies, 3 runs (10 atoms, 108 k-points): from 4 s (bands at 57 k-points) to 5 s (bands at 92 k-points) on 4 vCPUs (AMD EPYC), summing to 13 s.", "Together these used 1.7 vCPU-minutes."]}}